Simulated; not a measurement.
{"formula": "Ba3Ta2S8", "space_group": "P2/m", "property": "refractive index and optical absorption", "method": {"name": "r²SCAN+rVV10 by independent particles, moved to HSE06's gap, without excitons, local fields, phonons or spin–orbit coupling", "program": "dft", "known_error": "In our tests on 54 crystals with direct gaps over 1.2 eV, it missed the refractive index measured below the gap by 3% on average, while Abbe numbers were about a quarter too high, and absorption near the edge was often only half the measured."}, "notes": ["The onsets share the error of HSE06's gap. In our tests on 150 semiconductors to which it gave 1 to 4 eV, HSE06 missed the measured gap by 0.3 eV on average, and was up to about 1 eV too narrow in ionic ones.", "Coordinates of k are in the reciprocal axes of the conventional cell."], "caution": "Some of these results are doubtful; see the notes after them.", "structure": {"cell": {"a": 11.969, "b": 6.859, "c": 12.598, "beta": 108.95}, "sites": [["Ba", "1a", 0, 0, 0], ["Ba", "2m", 0.0949, 0, 0.365], ["Ba", "2m", 0.4555, 0, 0.3095], ["Ba", "2n", 0.2205, 0.5, 0.6564], ["Ba", "2n", 0.3171, 0.5, 0.0363], ["Ta", "1d", 0.5, 0, 0], ["Ta", "1h", 0.5, 0.5, 0.5], ["Ta", "2m", 0.2292, 0, 0.8276], ["Ta", "2n", 0.2329, 0.5, 0.3235], ["S", "2m", 0.1757, 0, 0.6315], ["S", "2m", 0.3208, 0, 0.0461], ["S", "2n", 0.0764, 0.5, 0.3952], ["S", "2n", 0.4441, 0.5, 0.2991], ["S", "4o", 0.1148, 0.257, 0.8465], ["S", "4o", 0.1871, 0.2479, 0.1977], ["S", "4o", 0.3469, 0.254, 0.4845], ["S", "4o", 0.4086, 0.2421, 0.8541]], "relaxed_in": "r²SCAN+rVV10", "starting_structure": "a measured one from the Crystallography Open Database"}, "values": {"refractive_index_at_long_wavelengths": 2.76, "electronic_permittivity": 7.62, "refractive_index_at_589_nm": 3.33, "refractive_index_at_589_nm_by_polarisation": {"along b": 3.3, "at 21° from c": 3.31, "at 40° from a": 3.4}, "birefringence_at_long_wavelengths": 0.036, "birefringence_at_589_nm": 0.095, "abbe_number": null, "onset_of_direct_absorption_at_1_per_μm_eV": 1.71, "onset_above_band_gap_eV": 0.35, "onset_of_direct_absorption_at_10_per_μm_eV": 2.27, "direct_absorption_at_589_nm_per_μm": 5.5, "efficiency_of_an_ideal_solar_cell_0.5_μm_thick_by_direct_absorption_percent": 21.9}, "ground_state": {"method": "r²SCAN+rVV10", "program": "dft", "energy_above_hull_meV_per_atom": 0, "magnetic_order": "none"}, "notes_on_the_results": {"notes": ["Every transition is moved up by 0.46 eV, which makes the least direct gap 1.56 eV, as in HSE06. The band gap in HSE06 is 1.37 eV, and without phonons nothing is absorbed between the two.", "The transition across r²SCAN+rVV10's least direct gap, at a point near k = (0.18, 0, −0.18), is forbidden or nearly so: its Kane energy 2|p|²/m is under 0.01 eV. The first transition at that point whose mean Kane energy is 1 eV or more lies 1.30 eV higher.", "Some polarisation reaches 1 per μm at 1.67 eV, and at 1.87 eV all of them do, a spread of 0.19 eV. The first polarisation lies along b and the last nearly perpendicular to the bc plane, 90° apart.", "Up to 9 eV, the mean ε₂, smoothed, has peaks of 8.0 at 2.8 eV and 7.1 at 5.9 eV.", "Light of 589 nm lies above the direct gap, so the index there is the real part of a complex one, which we haven't tested and which can change fast with the wavelength. The mean index rises by 0.3324 from 656 to 486 nm, for an Abbe number of 7.0, which doesn't count, since the crystal absorbs at or near those wavelengths.", "Sunlight (AM1.5G) offers 34.2 mA/cm² above the band gap of 1.37 eV, of which a film 500 nm thick on a mirror, with no reflection at its front, absorbs 22.5 by direct transitions. With only the radiative loss of a perfect absorber with that gap, a film's efficiency would be 21.9%.", "The remaining notes are on the crystal's structure and ground state.", "At its size, the gap in r²SCAN+rVV10 is typically 20 to 40% too narrow, by our tests, and can be under half the real one."]}, "run_times": {"this_property": ["HSE06 single point with band energies (39 atoms, 9 k-points, bands at 8 k-points): 57 s on 32 vCPUs (AMD EPYC).", "HSE06 single point (39 atoms, 9 k-points): 2.6 min on 32 vCPUs (AMD EPYC).", "r²SCAN+rVV10 single point with independent-particle optics, 2 runs (39 atoms, 36 k-points): 60 s (1 k-point for the optics, 133 empty bands) and 29 min (252 empty bands) on 16 vCPUs (AMD EPYC).", "Together these used 9.8 vCPU-hours."]}}